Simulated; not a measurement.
{"formula": "Y4PdTeSe2", "space_group": "P2/m", "property": "orbital make-up of the electronic states", "method": {"name": "r²SCAN+rVV10, with Löwdin's projections of the states", "program": "our DFT code", "known_error": "In our tests on 61 crystals, our DFT code and VASP agreed within 0.05 eV on a centre and 1 point on a share nine times in ten, but another choice of orbitals often changes a share by 10 to 60% of itself, and typically moves a centre by 0.1 eV, or by 0.3 for an early metal's d and 0.7 for a metal's p."}, "notes": ["Our DFT code projects the states on free atoms' orbitals, made orthogonal by Löwdin's method, and our own script averages over energy, so counts and shares are approximate.", "A shell's centre is the mean energy of the middle 80% of its filled states, over all its element's atoms, and its marks are the means around their 10% and 90% points. Its count includes its share of the bonds, so a formally empty shell has one too.", "Energies are from the Fermi level, and states are counted down to −12 eV, or −17 for Y 4d, Te 5s, Te 5p and Se 4p. A shell may have gaps between its marks, so its centre is a mean and needn't be a level. Weight in a distant band can pull a mark far out, and the centre too.", "Densities of states are of both spins, and are converged to about 5%, except beside narrow peaks and in dips. Those at the Fermi level are averaged over about 0.1 eV, so beside a steep edge they take in its tail.", "The rest of the states lies in shells that aren't named, such as most elements' outer s, or in no orbital, as between the atoms. Most metals' empty p shells aren't projected on, so their neighbours' counts and shares take in part of that weight.", "The d shell of Y is wide enough to take in part of the neighbours' states, so its weight in the filled states and at the Fermi level can be too high.", "These states are calculated without spin–orbit coupling, which would split Se 4p and Te 5p."], "values": {"filled_shells": {"Y 4d": {"electrons_per_atom": 2.1, "centre_eV": -2.96, "lower_mark_eV": null, "upper_mark_eV": -0.3}, "Pd 4d": {"electrons_per_atom": 9.3, "centre_eV": -3.42, "lower_mark_eV": -4.0, "upper_mark_eV": -3.0}, "Te 5s": {"electrons_per_atom": 1.6, "centre_eV": -12.71, "lower_mark_eV": -12.9, "upper_mark_eV": -12.2}, "Te 5p": {"electrons_per_atom": 4.5, "centre_eV": -4.32, "lower_mark_eV": -5.7, "upper_mark_eV": -3.0}, "Se 4p": {"electrons_per_atom": 4.6, "centre_eV": -4.81, "lower_mark_eV": -5.9, "upper_mark_eV": -3.5}}, "states_at_the_fermi_level_per_eV_per_atom": 0.56, "mean_states_per_eV_per_atom_in_ranges_from_the_fermi_level": {"−1.5 to 0 eV": 0.33, "−0.3 to 0 eV": 0.51, "0 to 0.3 eV": 0.61, "0 to 1.5 eV": 0.55}, "shares_at_the_fermi_level_percent": {"Y 4d": 78, "Se 4p": 4, "Pd 4d": 2, "Te 5p": 2, "the rest": 14}, "states_at_the_fermi_level_per_eV_per_atom_of_its_element": {"Y 4d": 0.86, "Pd 4d": 0.1, "Te 5s": 0.006, "Te 5p": 0.09, "Se 4p": 0.081}}, "structure": {"cell": {"a": 7.234, "b": 4.064, "c": 7.26, "beta": 108.87}, "sites": [["Y", "2m", 0.2322, 0, 0.7365], ["Y", "2n", 0.2284, 0.5, 0.2413], ["Pd", "1a", 0, 0, 0], ["Te", "1e", 0.5, 0.5, 0], ["Se", "1f", 0, 0.5, 0.5], ["Se", "1g", 0.5, 0, 0.5]], "relaxed_in": "r²SCAN+rVV10", "starting_structure": "a calculated one from the Alexandria database"}, "ground_state": {"method": "r²SCAN+rVV10", "program": "our DFT code", "energy_above_hull_meV_per_atom": 74, "magnetic_order": "none"}, "notes_on_the_results": {"notes": ["Part of Y 4d lies far down, among the s bands, which pull its lower mark down to −8.4 eV, so that isn't given as a value.", "Within 1.5 eV of the Fermi level the density of states, per eV and atom and averaged over about 0.1 eV, is highest (0.74) at −0.50 eV. It stays above half of that from −0.78 to +0.38 eV. Unaveraged, it is under 0.002, as in a gap or a very light band, from about −2.08 to −1.13 eV."]}, "run_times": {"this_property": ["Our DFT code, r²SCAN+rVV10 single point with density of states (8 atoms, 225 k-points, 1,600-point k-mesh for the density of states): 39 s on 16 vCPUs (AMD EPYC)."]}}